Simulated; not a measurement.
{"formula": "SrPd2Zn5", "space_group": "Immm", "property": "relaxed structure and formation energy", "method": {"name": "r²SCAN", "program": "dft", "known_error": "On alloys and other crystals with few anions or none in our tests, it missed measured formation enthalpies by 0.05 eV per atom and volumes by 1.5% on average. Its competing phases and elements may have used any of our builds. Put on one zero, their energies agreed within 0.13 meV per atom in nine of ten, but about one magnetic run in fifty ended in another state."}, "notes": ["A learned potential took the relaxation's first steps, and DFT finished it. No distortion of lower symmetry was looked for, except any that an order of spins or orbitals brings, so the crystal may be unstable against one.", "The hull is built from a list of measured and predicted phases of these elements, in the same method. Most of those were relaxed by a learned potential and then loosely by DFT, which in a few left the potential's cell as it was.", "In our tests the cohesive energies of 22 transition metals missed by 0.4 eV per atom on average, and a compound carries its elements' errors in proportion.", "The states at the Fermi level are averaged over about 0.1 eV.", "A label such as Zn1 counts that element's sites, in the structure's order.", "The formation energy is relative to fcc Sr (ferromagnetic in r²SCAN, unlike the real metal; the moments lower that metal by about 8 meV per Sr atom), fcc Pd (ferromagnetic in r²SCAN, unlike the real metal; the moments lower that metal by about 10 meV per Pd atom) and hcp Zn.", "Our list of phases has no other structure of this formula, so none was compared."], "structure": {"cell": {"a": 4.071, "b": 7.297, "c": 9.899}, "sites": [["Sr", "2a", 0, 0, 0], ["Pd", "4j", 0.5, 0, 0.2521], ["Zn", "2d", 0.5, 0, 0.5], ["Zn", "8l", 0, 0.1822, 0.3512]], "relaxed_in": "r²SCAN", "before_relaxation": {"source": "a calculated one from the Alexandria database", "space_group": "Immm", "cell": {"a": 4.09, "b": 7.416, "c": 10.05}, "sites": [["Sr", "2a", 0, 0, 0], ["Pd", "4j", 0.5, 0, 0.2509], ["Zn", "2d", 0.5, 0, 0.5], ["Zn", "8l", 0, 0.1832, 0.3516]]}}, "values": {"formation_energy_eV_per_atom": -0.38, "energy_above_hull_meV_per_atom": 84, "cohesive_energy_eV_per_atom": 2.55, "band_gap_eV": 0.0, "states_at_fermi_level_per_eV_per_atom": 0.42, "unenhanced_sommerfeld_coefficient_mJ_per_K2_per_mol_of_atoms": 0.99, "density_g_per_cm3": 7.09, "volume_Å3_per_atom": 18.38, "magnetic_order": "none", "dimensions_of_bonding": 3, "is_polar": false, "nearest_neighbours_Å": {"Pd–Zn": 2.45, "Sr–Pd": 3.22}, "neighbours": {"Sr": "4 Pd at 3.22 Å and 14 Zn (8 at 3.42, 2 at 3.65 and 4 at 3.72 Å)", "Pd": "7 Zn (1 at 2.45, 2 at 2.53 and 4 at 2.62 Å) and 2 Sr at 3.22 Å", "Zn1": "2 Pd at 2.45 Å (180° apart), 8 Zn at 2.84 Å and 2 Sr at 3.65 Å", "Zn2": "3 Pd (1 at 2.53 and 2 at 2.62 Å), 6 Zn at 2.66 to 3.02 Å and 3 Sr (2 at 3.42 and 1 at 3.72 Å)"}, "lowest_mixture_of_other_formulas": [{"formula": "SrPd2Zn3", "space_group": "P6/mmm", "share_of_atoms": 0.622, "formation_energy_eV_per_atom": -0.561, "structure_is_by_analogy": true}, {"formula": "Sr4Zn51", "space_group": "R-3", "share_of_atoms": 0.293, "formation_energy_eV_per_atom": -0.219, "structure_is_from": "the Materials Project"}, {"formula": "PdZn", "space_group": "P4/mmm", "share_of_atoms": 0.085, "formation_energy_eV_per_atom": -0.596, "structure_is_from": "the Materials Project"}], "energy_above_that_mixture_meV_per_atom": 84}, "notes_on_the_results": {"notes": ["No lower state came from starting with parallel spins."]}, "run_times": {"relaxation_and_ground_state": ["The learned potential PET-MAD, first guess at the structure, which DFT may not use (8 atoms): 12 s on 4 vCPUs (AMD EPYC).", "r²SCAN single point, 5 runs (8 atoms): from 8 s (288 k-points, light settings) to 15 s (288 k-points, spin-polarised, light settings) on 4 vCPUs (AMD EPYC), summing to 58 s.", "r²SCAN relaxation, 2 runs (8 atoms): 11 s (576 k-points, 4 steps) and 21 s (288 k-points, 6 steps) on 16 vCPUs (AMD EPYC).", "r²SCAN single point with band energies (8 atoms, 288 k-points, bands at 244 k-points): 11 s on 16 vCPUs (AMD EPYC).", "Together these used 16 vCPU-minutes."]}}